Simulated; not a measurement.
{"step": "Al(CH3)3* → Al(CH3)2* + CH3*", "covered_by": "CH3*, 3 in the cell, or 3.0 a nm²", "face": "Rh(111)", "about": "Part of a network of reactions for the thermal atomic layer deposition of Rh on itself. The slab was cut from the crystal at rev-vdW-DF2's lattice (a = 3.811 Å), and is 6.6 Å thick, with its lowest 50% of atoms held. In rev-vdW-DF2's tests of this slab with Cl, CO and an adatom, a finer k-mesh than the energies' moved an energy of adsorption by up to 0.01 eV (0.6%), a wider cell (where the site was the same) by 0.04 eV (2.1%), and more held layers by 0.06 eV (3.0%), where the percentages are of those energies' mean size. The clean slab has no moment in rev-vdW-DF2, but r²SCAN+rVV10 has a magnetic state that is 3 meV an atom lower, which isn't used.", "method": "Plane-wave PAW DFT in our DFT code. rev-vdW-DF2 made the structures and vibrations, from starts that learned potentials proposed, and r²SCAN+rVV10, optB88-vdW and RPBE are single points on those structures. optB88-vdW is close kin to rev-vdW-DF2, so their agreement shows little. RPBE has no dispersion, so it binds large fragments too weakly, to the slab and to each other. A star marks what is adsorbed. Energies are electronic, with no zero-point energy unless they say so. PET-MAD ran with D3 dispersion. The slab is Rh64, with its lowest 32 atoms held, in a cell of 1.01 nm² by 25 Å, with a dipole correction. Its k-mesh is 2×2 shifted for structures and 3×3 shifted for energies, which are extrapolated from a Gaussian smearing of 0.2 eV. Each energy had a search for lower electronic states. rev-vdW-DF2's also tested for a magnet, and the other methods have spin only where it found one. In a bond or a structure the slab's atoms are marked (s) and the layer's (l), and z is from the slab's highest atom under the layer alone. Atoms count as bonded within 1.22 times the sum of their covalent radii plus 0.1 Å, and hollows of different stacking aren't told apart. Wavenumbers are with the slab held still, so by the reduced mass the stretch of a bond to one of its atoms is too low, by up to about half where that atom is much the lighter. The layer is held still too, so the stretch of a heavy atom's bond to one of its light atoms can be several times too low. The layer's copies are spectators, and whatever the equation names is added to them. Every structure has that same count, which stay whole on the slab but are arranged anew, and its energy is taken against the layer alone, as its own search arranged it, which needn't be the lowest way. What is added can squeeze the spectators into the rest of a small cell, which can cost more than on a wide face at this coverage. Only a metal atom that is added, bare or in a complex, may bond to spectators, and not if one of its ligands is their like. Any other bond to one counts as another species, and so as another step. Whether such a layer would form, or last at a process's temperature, isn't tested here. Each reactant and product is at its lowest found, in a cell of its own with the whole layer. But Al(CH3)3* was sought by landing the free molecule, so a lower form may lie behind a barrier. A path may pass through such a form, and the values still count from the given one.", "the_layer_alone_in_rev-vdW-DF2": {"copies_by_their_bonds": {"C to 3 Rh": 3}}, "search": "The learned potential PET-MAD began 18 scans and 40 guesses with the bonds half made, tried tops in 64 further arrangements of the spectators, and refined the lowest. DFT tried 4 of its lowest paths, and a lower one may exist. Moves between sites, of the spectators too, are taken to be faster than the step.", "known_errors": ["Against 15 barriers of small molecules on Ru, Rh, Ir and NiAl, derived from measurements (three are those of functionals that match molecular beams, one of them RPBE), the mean absolute error was 0.41 eV (46% of the mean size) in rev-vdW-DF2, 0.50 (55%) in r²SCAN+rVV10, 0.35 (39%) in optB88-vdW and 0.16 (18%) in RPBE. On average rev-vdW-DF2 put the 7 from the gas 0.56 eV (77%) too low, the 5 splittings on the surface 0.29 eV (31%) too low and the 3 recombinations 0.28 eV (22%) too high. In rev-vdW-DF2, 29 differences between them of over 0.2 eV (0.87 on average) were 58% off, and 86% had the right sign. So rev-vdW-DF2 missed our pass mark (0.2 eV and 25%, with differences under 50% off and 85% right in sign). RPBE met it. Trends between faces are barely tested. No measured case had a halogen, a precursor or a large ligand, or was on Mo or a silicide.", "In all 26 whole reactions that were checked against tabulated enthalpies (of metal halides, carbonyls and RuO₄), all four methods put the way from the gaseous precursor to the film too far uphill, by a mean 1.6 to 1.9 eV a molecule (47% to 57% of the mean size). Their spread doesn't show this error, and how it's shared among the steps is unknown.", "That check is of clean faces. Among spectators only two values were checked, water's binding among O on Ru and CO's barrier to burning among O on Rh (with 0.44 of a layer, against the measured 0.5), and the mean absolute error was 0.18 eV (20% of the mean size) in rev-vdW-DF2, 0.33 (37%) in r²SCAN+rVV10, 0.18 (21%) in optB88-vdW and 0.27 (30%) in RPBE. These are too few for a pass.", "A lower arrangement may exist. A fragment that is no step's reactant has seldom had such a start.", "Of 161 random states and tops on covered faces, a search twice as long from another seed found one lower by over 0.1 eV for 29 (18%), by 1.12 eV at most, and only a higher one for 25. It found one for 1 of the 2 that had none.", "In 14 random cases with no spin in the narrower cells, VASP's r²SCAN+rVV10 gave the saddles' heights over their two ends within 0.008 eV of this program's on average (1.0% of their mean size), and 0.04 eV at worst."], "outcome": "On the lowest proposed path DFT couldn't converge this step's saddle, so the barrier is only an estimate, which may be too high or too low. The top is no stationary point: DFT relaxed it with its reacting coordinates held where PET-MAD's path was highest, and with springs on any other bond within the adsorbate that was about to part. ", "top_above_the_reactants_eV": {"clean": {"rev-vdW-DF2": 0.0, "r²SCAN+rVV10": 0.01, "optB88-vdW": 0.01, "RPBE": 0.02}}, "top_above_the_free_molecule_eV": {"clean": {"rev-vdW-DF2": -2.22, "r²SCAN+rVV10": -2.64, "optB88-vdW": -2.15, "RPBE": -0.84}}, "entrance": "PET-MAD pressed the molecule through the layer onto the slab and lifted it off in several ways, and DFT relaxed only the highest point of the lowest one or two, with the height of its centre held and springs that keep its bonds from stretching far, which can raise it. A point whose layer then moved by over 0.8 Å is passed over, so the easiest way in may be lower. It lay 3.1 Å from the slab, and at -0.33 eV against the free molecule in rev-vdW-DF2. So no clear barrier over the gas was seen, but the potential may hide one further in.", "in_rev-vdW-DF2": {"apart": {"Al(CH3)3*": "Al to 3 Rh; C to 1 Rh (×2)"}, "at_the_top": {"bonds_to_the_slab_Å": {"Al1–Rh(s)": [2.37, 2.4, 2.96, 3.0], "C2–Rh(s)": [2.16], "C6–Rh(s)": [2.1]}, "own_bonds_Å": {"Al1–C2": 2.41, "Al1–C10": 1.96}, "bader_charge_e": 0.84, "bader_charges_e": {"Al1": 2.01, "C2": -0.32, "C6": -0.19, "C10": -0.72}, "work_function_eV": {"the_layer_alone": 4.38, "with_it": 4.6}, "wavenumbers_cm-1": "83i 13 53 96 105 113 137 156 170 202 206 275 404 433 626 631 641 653 669 673 708 1140 1170 1198 1359 1371 1372 1387 1394 1403 2749 2877 2899 2930 2940 2967 2982 3007 3018", "to_the_nearest_spectators_Å": ["H7–H(l) 2.44", "H5–H(l) 2.54", "H9–H(l) 2.70"]}}, "notes": ["Where a top lies below the reactants or the products, the barrier is only the rise to the higher of those."], "run_times": ["a search for a fragment's layers with the learned potential PET-MAD (120 atoms): 3,478 s on 16 vCPUs (AMD EPYC).", "anneals by molecular dynamics, and relaxations with a learned potential, and not DFT (76 atoms): 108 s on one shared H100.", "relaxations with a learned potential, and not DFT (76 atoms): 1 s on one shared H100.", "rev-vdW-DF2 relaxation of a slab in our DFT code, 5 runs (76 atoms): 37 to 303 s each on 16 vCPUs (AMD EPYC, Intel Xeon).", "rev-vdW-DF2 single point on a slab in our DFT code, with a search for lower electronic states, 4 runs (76 to 89 atoms): 28 to 361 s each on 16 vCPUs (AMD EPYC).", "a search for a fragment's poses with the learned potential PET-MAD (77 atoms): 932 s on 16 vCPUs (AMD EPYC).", "a search for a step's saddles with the learned potential PET-MAD, 2 runs (77 to 89 atoms): 1,251 to 1,456 s each on 16 vCPUs (AMD EPYC, Intel Xeon).", "a search for a fragment's poses among spectators with the learned potential PET-MAD (89 atoms): 832 s on 16 vCPUs (AMD EPYC).", "rev-vdW-DF2 search for a saddle and its ends in our DFT code, with the learned potential PET-MAD choosing the steps (89 atoms): 6,167 s on 16 vCPUs (Intel Xeon).", "r²SCAN+rVV10 single point on a slab in our DFT code, with a search for lower electronic states, 2 runs (76 to 89 atoms): 159 to 590 s each on 16 vCPUs (AMD EPYC, Intel Xeon).", "optB88-vdW single point on a slab in our DFT code, with a search for lower electronic states, 2 runs (76 to 89 atoms): 73 to 91 s each on 16 vCPUs (AMD EPYC).", "RPBE single point on a slab in our DFT code, with a search for lower electronic states, 2 runs (76 to 89 atoms): 48 to 59 s each on 16 vCPUs (AMD EPYC, Intel Xeon).", "rev-vdW-DF2 force constants of an adsorbate by finite differences in our DFT code, 3 runs (89 atoms): 355 to 812 s each on 16 vCPUs (AMD EPYC, Intel Xeon)."]}